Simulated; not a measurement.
{"formula": "KIrF6", "space_group": "R-3", "property": "effective masses", "method": {"name": "r²SCAN without spin–orbit coupling or phonons, as the bare bands' conductivity masses, averaged over each edge's carriers at 300 K", "program": "The DFT code and BoltzTraP2 26.3.1", "known_error": "We have no test on magnets or on bands as narrow as its electrons' and holes', whose masses depend strongly on the functional, and whose real carriers often hop as small polarons."}, "notes": ["A carrier's mass is the harmonic mean over directions.", "The distance to the next band is the least at one k-point, among the states within 0.1 eV of the edge.", "The masses are averaged over magnetic domains.", "Spin–orbit coupling on its heavy atoms can change the masses markedly.", "The moments are held in their order, which a real crystal may have lost at 300 K. Another order, even of nearly the same energy, can halve or double a heavy mass.", "Values are capped at 50 mₑ. A heavier mass is only rough, and the interpolation's noise can make it far too light.", "The remaining notes are on the crystal's structure and ground state.", "The magnetic orders were compared without spin–orbit coupling, which is strong on Ir, and can change which is lowest.", "r²SCAN can choose the wrong magnetic order, or give one to a crystal that really has none."], "caution": "Some of these results are doubtful; see the notes after them.", "values": {"electron_mass_mₑ": "over 50", "electron_masses_by_direction_mₑ": {"in the ab plane": "over 50", "along c": "over 50"}, "electron_density_of_states_mass_mₑ": 26, "effective_density_of_conduction_states_at_300_K_per_cm3": 3.4e+21, "distance_to_the_next_conduction_band_of_its_spin_eV": 0.0, "hole_mass_mₑ": "over 50", "hole_masses_by_direction_mₑ": {"in the ab plane": "over 50", "along c": "over 50"}, "hole_density_of_states_mass_mₑ": 29, "effective_density_of_valence_states_at_300_K_per_cm3": 4e+21, "distance_to_the_next_valence_band_of_its_spin_eV": 0.48}, "structure": {"cell": {"a": 7.437, "c": 7.307}, "sites": [["K", "3a", 0, 0, 0], ["Ir", "3b", 0, 0, 0.5], ["F", "18f", 0.0632, 0.2295, 0.6524]], "relaxed_in": "r²SCAN", "starting_structure": "a calculated one from the Materials Cloud three-dimensional crystals database, as copied in the data set Massive Atomic Diversity"}, "ground_state": {"method": "r²SCAN", "program": "dft", "energy_above_hull_meV_per_atom": 0, "magnetic_order": "antiferromagnetic"}, "notes_on_the_results": {"notes": ["Electrons: 53 mₑ in the ab plane and 93 along c, with a harmonic mean of 62. Their density-of-states mass, with all bands and valleys, is 26.5 mₑ. At the edge's own wavevector, the next band of its spin lies 0.07 eV higher. Among the states within 0.1 eV of the edge, that vertical distance falls to zero.", "Holes: 180 mₑ in the ab plane and 64 along c, with a harmonic mean of 110. Their density-of-states mass, with all bands and valleys, is 29.4 mₑ. At the edge's own wavevector, the next band of its spin lies 0.52 eV lower. Among the states within 0.1 eV of the edge, that vertical distance falls to about 0.48 eV.", "The gap of these bands, 0.48 eV, is well under HSE06's, 1.99, so their edges may be other states than the real ones, or have other shapes.", "The magnetic cell is twice as large as the crystal's primitive cell. That folds the bands, so the next band can be the same one, brought from another wavevector.", "The remaining notes are on the crystal's structure and ground state.", "In its magnetic order, a distortion strains the crystal by up to 1.6% and shifts atoms by up to 0.04 Å, which is averaged out in the structure that is given.", "Without a U, the gap in r²SCAN of a compound with moments on an open d shell can be several times too narrow.", "By the formula's charges, its Ir has four 5d electrons, and in an octahedron spin–orbit coupling usually leaves such an ion with no moment (J = 0). So the real crystal may well have no moments on Ir, and no order of them. In our tests K₂OsBr₆ and Ba₂YIrO₆ kept their moments even with the coupling, though both are really non-magnetic (Warzanowski et al., doi:10.1103/PhysRevB.108.125120, 2023; and Hammerath et al., arXiv:1707.06027, 2017)."]}, "run_times": {"this_property": ["r²SCAN single point with band energies, 4 runs (16 atoms, 160 k-points, spin-polarised): from 11 s (bands at 40 k-points) to 36 s (bands at 320 k-points) on 16 vCPUs (AMD EPYC), summing to 1.7 min.", "BoltzTraP2, band interpolation and Boltzmann transport (16 atoms, 8 bands, 127 irreducible k-points): 3 s on 4 vCPUs (AMD EPYC).", "Together these used 27 vCPU-minutes."]}}